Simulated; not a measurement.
{"formula": "CsRbInBr3", "space_group": "Cmmm", "property": "Bader charges", "method": {"name": "r²SCAN+rVV10, with Bader's analysis of the density", "program": "our DFT code", "known_error": "In our tests on over 100 crystals, our DFT code's and VASP's mean charges of an element differed by 0.01 e in the median, and by about 0.3 e at most, in perchlorates, where our DFT code's match a calculation with all the electrons."}, "notes": ["A Bader charge is not an oxidation state: in a salt it's usually smaller, and in an alloy it also counts how the atoms share the space.", "Our own script averages the atoms' charges, and gives any maximum of the density on a bond between two like atoms of a non-metal or metalloid to those atoms."], "caution": "The crystal's structure or ground state is in some doubt; see the notes after the results.", "values": {"mean_charges_e": {"Cs": 0.84, "Rb": 0.85, "In": 0.65, "Br": -0.78}, "mean_basin_volumes_Å3": {"Cs": 37.9, "Rb": 28.9, "In": 31.3, "Br": 41.5}}, "structure": {"cell": {"a": 5.967, "b": 17.653, "c": 8.615}, "sites": [["Cs", "4i", 0, 0.3393, 0], ["Rb", "4j", 0, 0.3361, 0.5], ["In", "4k", 0, 0, 0.3179], ["Br", "4l", 0, 0.5, 0.2562], ["Br", "8n", 0, 0.1725, 0.2588]], "relaxed_in": "r²SCAN+rVV10", "starting_structure": "a calculated one from the Alexandria database"}, "ground_state": {"method": "r²SCAN+rVV10", "program": "our DFT code", "energy_above_hull_meV_per_atom": 61, "magnetic_order": "none"}, "notes_on_the_results": {"notes": ["The remaining notes are on the crystal's structure and ground state.", "The crystal's relaxation moved far from the starting structure.", "The crystal's relaxation began in space group C2/m with 12 atoms in the primitive cell, and ended within 0.03 Å of the higher symmetry of space group Cmmm.", "At its size, the gap in r²SCAN+rVV10 is typically 20 to 40% too narrow, by our tests, and can be under half the real one."]}, "run_times": {"this_property": ["Our DFT code, r²SCAN+rVV10 single point with Bader charges (12 atoms, 120 k-points): 29 s on 16 vCPUs (Intel Xeon)."]}}